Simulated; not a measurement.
{"fragment": "Al(N(CH3)2)I2", "formula": "AlC2H6NI2", "face": "γ-TiAl(110)", "about": "Part of a network of reactions for the thermal atomic layer deposition of TiAl on itself. The slab was cut from the crystal at rev-vdW-DF2's lattice (a = 2.808, c = 4.064 Å), and is 8.4 Å thick, with its lowest 57% of atoms held and Al outermost. Its indices are those of the usual four-atom cell, whose a is √2 times that one. In rev-vdW-DF2 it had the lowest surface energy, by only 1 to 3%, of 8 endings of 5 low-index faces that aren't polar, each in its smallest cell, at chemical potentials midway between those of the film's equilibria with its two neighbouring solids. In rev-vdW-DF2's tests of this slab with Cl, CO and an adatom, a finer k-mesh than the energies' moved an energy of adsorption by up to 0.02 eV (1.3%), a wider cell (where the site was the same) by 0.02 eV (1.4%), and more held layers by 0.09 eV (6.0%), where the percentages are of those energies' mean size. The film is taken to be this form of the crystal, though it may grow in another, or be amorphous. The clean slab has no moment in rev-vdW-DF2, but r²SCAN+rVV10 has a magnetic state that is 5 meV an atom lower, which isn't used.", "method": "Plane-wave PAW DFT. rev-vdW-DF2 made the structures and vibrations, from starts that learned potentials proposed, and r²SCAN+rVV10, optB88-vdW and RPBE are single points on those structures. optB88-vdW is close kin to rev-vdW-DF2, so their agreement shows little, and RPBE has no dispersion, so it binds large fragments too weakly. A star marks what is adsorbed. Each fragment is alone in its cell on a clean face, where a film that grows is crowded and rough. Energies are electronic, with no zero-point energy unless they say so. The slab is Al48Ti36, with its lowest 48 atoms held, in a cell of 1.37 nm² by 25 Å, with a dipole correction. Its k-mesh is 2×2 shifted for structures and 3×3 for energies, which are extrapolated from a Gaussian smearing of 0.2 eV. Each energy had a search for lower electronic states. rev-vdW-DF2's also tested for a magnet, and the other methods have spin only where it found one. Free molecules and solids were relaxed in rev-vdW-DF2 too, in cells and meshes of their own, and each method has one cutoff for them and the slab. Atoms count as bonded within 1.22 times the sum of their covalent radii plus 0.1 Å, and hollows of different stacking aren't told apart. Wavenumbers are with the slab held still, so by the reduced mass the stretch of a bond to one of its atoms is too low, by up to about half where that atom is much the lighter.", "search": "The learned potential PET-MAD relaxed 112 starts, which were made by docking it at random sites. It then tried 96 changes to the lowest. Another learned potential relaxed 144 more starts. DFT relaxed 5 of the proposed structures.", "known_errors": ["Against 9 binding energies of H, O and small molecules on Ru, Rh and Ir, derived from measurements, the mean absolute error was 0.33 eV (29% of the mean size) in rev-vdW-DF2, 0.49 (43%) in r²SCAN+rVV10, 0.33 (29%) in optB88-vdW and 0.29 (25%) in RPBE. In rev-vdW-DF2, all of them were too strong. RPBE's error is mostly that of NH₃ and two alkanes, which it binds too weakly or not at all. In rev-vdW-DF2, 7 differences between them of over 0.2 eV (0.61 on average) were 25% off, and 100% had the right sign. So rev-vdW-DF2 missed our pass mark (0.2 eV and 25%, with differences under 50% off and 85% right in sign). Trends between faces are barely tested. No measured case had a halogen, a precursor or a large ligand, or was on Mo or a compound.", "In all 26 whole reactions that were checked against tabulated enthalpies (of metal halides, carbonyls and RuO₄), all four methods put the way from the gaseous precursor to the film too far uphill, by a mean 1.6 to 1.9 eV a molecule (47% to 57% of the mean size). Their spread doesn't show this error, and how it's shared among the steps is unknown.", "A random 75 early fragments were searched again, about three times as hard and from another seed. In rev-vdW-DF2 that found a state over 0.1 eV lower (3% of a mean formation energy) in 6 of them, by at most 0.8 eV. The larger ones among them had had about 50 to 65 starts on PET-MAD, where later ones have 112."], "first_starts_that_became_something_else_on_PET-MAD": {"Al(N(CH3)2)I* + I*": 7, "Al(N(CH3)2)* + 2 I*": 1}, "adsorption_energy_eV": {"reaction": "Al(N(CH3)2)I2(g) → Al(N(CH3)2)I2*", "rev-vdW-DF2": -2.62, "r²SCAN+rVV10": -2.76, "optB88-vdW": -2.62, "RPBE": -1.34, "range": "1.42 eV, 61% of their mean size (0.14 eV without RPBE)", "signs": "agree"}, "formation_energy_eV": {"reaction": "Al(solid) + 2 CH4(g) + NH3(g) + 2 HI(g) → Al(N(CH3)2)I2* + 3.5 H2(g)", "rev-vdW-DF2": -2.94, "r²SCAN+rVV10": -2.93, "optB88-vdW": -3.22, "RPBE": -1.15, "range": "2.07 eV, 81% of their mean size (0.29 eV without RPBE)", "signs": "agree"}, "desorption": {"about": "Whole, by detailed balance with an ideal gas, assuming that every collision sticks with no barrier, on 15 sites a nm². It may react sooner. The adsorbate's atoms vibrate harmonically on a rigid slab, with imaginary modes and those under 50 cm⁻¹ raised to that, which understates the entropy of what is loosely bound.", "°C": [200, 300, 400], "rev-vdW-DF2_zero_point_change_on_adsorbing_eV": 0.03, "free_energy_of_adsorption_at_10_Pa_eV": {"rev-vdW-DF2": [-1.12, -0.82, -0.53], "r²SCAN+rVV10": [-1.27, -0.97, -0.67], "optB88-vdW": [-1.13, -0.83, -0.53], "RPBE": [0.15, 0.45, 0.75]}, "log10_rate_constant_per_s": {"rev-vdW-DF2": [-8.3, -3.6, -0.4], "r²SCAN+rVV10": [-9.8, -4.9, -1.4], "optB88-vdW": [-8.3, -3.7, -0.4], "RPBE": [5.3, 7.6, 9.2], "range": [15.1, 12.5, 10.6], "range_without_RPBE": [1.5, 1.3, 1.0]}}, "in_rev-vdW-DF2": {"bonded": "Al to 4 Al and 1 Ti; N to 1 Al; I to 1 Al", "bonds_to_the_slab_Å": {"Al1–Al(s)": [2.75, 2.88, 2.95, 3.08], "Al1–Ti(s)": [2.75], "N6–Al(s)": [2.01], "I11–Al(s)": [2.82]}, "own_bonds_Å": {"Al1–N6": 2.0, "C2–N6": 1.48, "N6–C7": 1.48, "Al1–I11": 2.79, "Al1–I12": 2.66}, "bader_charge_e": -1.12, "bader_charges_e": {"Al1": 1.2, "C2": 0.29, "N6": -1.51, "C7": 0.29, "I11": -0.72, "I12": -0.69}, "work_function_eV": {"clean": 4.29, "with_it": 4.46}, "d_band_centre_of_the_bonded_atoms_when_clean_eV": 1.13, "largest_move_of_a_slab_atom_Å": 0.21, "wavenumbers_cm-1": "13 35 41 55 73 90 100 152 186 207 222 260 271 297 309 336 444 490 884 1019 1072 1092 1134 1205 1385 1413 1416 1432 1434 1448 2880 2902 2949 2968 3002 3005", "poses_and_their_eV_above_it_on_the_structures_mesh": [["Al to 4 Al and 1 Ti; N to 1 Al; I to 1 Al", 0.0], ["N to 1 Al; I to 1 Al (×2)", 1.95]], "structure_Å": "Al1 0.00 0.00 1.53; C2 1.02 -2.50 2.75; H3 1.86 -3.23 2.78; H4 0.19 -2.95 2.18; H5 0.68 -2.33 3.78; N6 1.46 -1.24 2.12; C7 2.57 -0.69 2.93; H8 2.24 -0.46 3.95; H9 2.97 0.23 2.47; H10 3.39 -1.43 2.97; I11 -2.21 -0.95 2.95; I12 0.48 2.17 2.99; Ti(s) -0.16 0.06 -1.22; Al(s) 1.95 -1.39 0.18; Al(s) -2.24 -1.33 0.15; Al(s) 1.90 1.51 -0.01; Al(s) -2.21 1.49 -0.01"}, "doubts": ["Some of these results are doubtful; see the notes after them."], "notes_on_the_results": {"doubts": ["In DFT 1 of its 5 starts didn't stay whole, and the lowest of those became Al(N(CH3)2)I* + I*, so this minimum may be a high and short-lived one, whose energy is no guide to how strongly the face binds it."]}, "run_times": ["a search for a fragment's poses with the learned potential PET-MAD (96 atoms): 686 s on 16 vCPUs (AMD EPYC).", "relaxations with a learned potential, and not DFT (96 atoms): 34 s on one shared H100.", "rev-vdW-DF2 relaxation of a slab, 6 runs (84 to 96 atoms): 24 to 624 s each on 16 vCPUs (AMD EPYC, Intel Xeon).", "rev-vdW-DF2 single point on a slab, with a search for lower electronic states, 3 runs (84 to 96 atoms): 22 to 297 s each on 16 vCPUs (AMD EPYC).", "r²SCAN+rVV10 single point on a slab, with a search for lower electronic states, 2 runs (84 to 96 atoms): 85 to 165 s each on 16 vCPUs (AMD EPYC).", "optB88-vdW single point on a slab, with a search for lower electronic states, 2 runs (84 to 96 atoms): 35 to 53 s each on 16 vCPUs (AMD EPYC).", "RPBE single point on a slab, with a search for lower electronic states, 2 runs (84 to 96 atoms): 26 to 70 s each on 16 vCPUs (AMD EPYC, Intel Xeon).", "rev-vdW-DF2 force constants of an adsorbate by finite differences in the DFT code, 2 runs (96 atoms): 683 to 956 s each on 16 vCPUs (AMD EPYC, Intel Xeon)."]}